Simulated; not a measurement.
{"formula": "Y2FeRuSi2", "space_group": "P-4m2", "property": "electric field gradients and quadrupole couplings", "method": {"name": "r²SCAN", "program": "dft", "known_error": "In our tests on 74 crystals, none a known magnet or with a U, 83 quadrupole couplings lay typically 10% from the measured ones, but small ones can be far off, and in four salts with nearly degenerate d orbitals Fe's Mössbauer splittings were mostly 1.6 to 3 times too large."}, "notes": ["The gradients are for atoms at rest. Vzz is the tensor's principal value of largest size. A coupling is the size of eQVzz/h, for the isotope's tabulated quadrupole moment Q (Stone, IAEA, INDC(NDS)-0833, 2021).", "The remaining notes are on the crystal's structure and ground state.", "r²SCAN puts the magnetic metals Cr, Fe and Co too low in energy beside many of their compounds, so one that has been made can seem unstable, most of all where that element is among its competing phases.", "r²SCAN can give a metal moments that are too large, or that the real one lacks, and can choose the wrong order."], "caution": "Some of these results are doubtful; see the notes after them.", "values": {"sites": {"Y": {"Vzz_1e21_V_per_m2": -3.9, "asymmetry": 0.3}, "Fe": {"Vzz_1e21_V_per_m2": -4.67, "asymmetry": 0.18}, "Ru": {"Vzz_1e21_V_per_m2": -1.42, "asymmetry": 0.46, "Vzz_axis": "along c", "isotope": "101Ru", "quadrupole_coupling_size_MHz": 15.8, "highest_NQR_line_MHz": 4.56}, "Si": {"Vzz_1e21_V_per_m2": -0.3, "asymmetry": 0.18}}}, "structure": {"cell": {"a": 3.965, "c": 7.079}, "sites": [["Y", "2g", 0, 0.5, 0.3324], ["Fe", "1a", 0, 0, 0], ["Ru", "1b", 0.5, 0.5, 0], ["Si", "2g", 0, 0.5, 0.7984]], "relaxed_in": "r²SCAN", "starting_structure": "a calculated one from the Open Quantum Materials Database"}, "ground_state": {"method": "r²SCAN", "program": "dft", "energy_above_hull_meV_per_atom": 72, "magnetic_order": "ferrimagnetic"}, "notes_on_the_results": {"notes": ["By Löwdin's projections, Ru's d orbitals hold 7.52 electrons, and dxy + dx²−y² − (dxz + dyz)/2 − dz² is −0.02, with z along the axis of Vzz. These counts move charge from anions to cations, so they compare only between sites with like neighbours, and to about 0.03 electron. A positive imbalance makes Vzz more positive, but uneven p orbitals, which aren't counted, often outweigh it.", "At Y, Fe and Si, a coarser mesh of k-points may change the gradient by up to a quarter, or by 0.04 × 10²¹ V/m² where it is small.", "The gradients are those of the magnetic state, whose order, uneven filling of the orbitals or slight distortion can give a site a gradient or an asymmetry that the structure's symmetry forbids. Where it makes a site's atoms differ, the largest is given. Vzz runs from −3.90 to −2.86 at Y, from −4.67 to −3.74 at Fe and from −0.30 to +0.24 at Si. An NQR line leaves out the hyperfine field of that order, which would split it.", "The remaining notes are on the crystal's structure and ground state.", "In its magnetic order, a distortion shifts atoms by up to 0.04 Å, which is averaged out in the structure that is given."]}, "run_times": {"this_property": ["r²SCAN single point with electric field gradients, 2 runs (12 atoms, spin-polarised): 79 s (400 k-points) and 2.0 min (864 k-points) on 16 vCPUs (AMD EPYC).", "r²SCAN single point (12 atoms, 400 k-points, spin-polarised): 66 s on 16 vCPUs (AMD EPYC).", "Together these used 71 vCPU-minutes."]}}